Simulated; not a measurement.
{"stack_from_the_bottom_up": "Mo(110) | about 45 O atoms per nm² | Ru(0001)", "subject": "The electrical resistance and the adhesion of a join that holds foreign atoms, such as an etch, a precursor or the air leaves, as at the floor of a via in a chip's wiring.", "series": ["Mo(110) | about 45 O atoms per nm² | another conductor (what changes is that conductor, and with it the match of the lattices)", "Ru(0001) | about 45 O atoms per nm² | another conductor (what changes is that conductor, and with it the match of the lattices)", "O between Mo(110) and Ru(0001) (what changes is its amount)"], "method": {"structure": "Plane-wave PAW r²SCAN in our DFT code, at 0 K, with a smooth cutoff centred on 540 eV and no spin–orbit coupling. The slab has 217 atoms and 97 Å², with vacuum beyond it and a dipole correction. Its crystals share one plane lattice, at which each bulk was relaxed along the normal. Each lead's outer planes keep that bulk's spacing, and the upper ones move as one block. The rest was relaxed with 10 k-points in the plane and 0.2 eV of Gaussian smearing, with spin. The candidate forms were ranked without spin, and only the lowest few were tried with it.", "search": "The learned potentials PET-MAD-XS and PET-MAD proposed forms, in 5,355 relaxations and short anneals. Those varied each crystal's translation and twin, the foreign atoms' places, and the number of each lead's atoms at its face (by whole formula units), which come from or go to its bulk. The first, independent searches ended 1.14, 1.66, 1.88 and 2.05 J/m² over PET-MAD's lowest, and others went on from their forms, so a lower one may well exist. r²SCAN relaxed 12 forms, and the lowest that kept both leads' crystals whole is given, whose start PET-MAD had put 0.02 J/m² over its own. The faces, their orientation and the repeat were chosen, and the foreign atoms were kept at the join and from forming a gas's molecules, so their loss wasn't tried.", "resistance": "Landauer transmission at zero bias between two semi-infinite perfect crystals, from plane-wave PAW DFT in our DFT code, in r²SCAN, PBEsol and LDA, all on one structure. The junction's potential comes from a slab of 377 atoms, with about 15 Å or more of each crystal, k-points that span 38 Å or more, a Gaussian smearing of 0.1 eV and no search for lower electronic states. Each crystal's potential comes from a bulk run of its own. The plane waves fade out smoothly around 540 eV in r²SCAN, 510 eV in PBEsol and 540 eV in LDA. The conductance per area, G, is averaged over the electrons' energies at 300 K, with the atoms at rest, and is summed over 50 inequivalent k-points in r²SCAN, on a fixed mesh of 12×8. With G₁ and G₂ the perfect crystals' ballistic conductances, the specific resistance is 1/G − (1/G₁ + 1/G₂)/2, a formula that takes the arriving electrons' directions to be randomised. G is both spins' sum, as if they mixed freely in the crystals. 1 fΩ m² is 10⁻¹⁵ Ω m².", "adhesion": "The work of separation is the least that was found for a cut at the join, with the foreign atoms free to take any place on either face, so a fast crack may need more. The leads' atoms only relax after each such move, though that can rebuild a face. None comes from or goes to the bulk on parting, so the faces keep any vacancies of the join. The potentials relaxed 948 partings, and r²SCAN their best 6. Those came from two independent searches, whose works agreed within 0.01 J/m². They tried other places for the foreign atoms only in cuts that ran among them or within about a plane of the nearest, though then from any depth, and only relaxed the other cuts. Since that had left out the cut between the two conductors, two more searches tried other places there too, in 1,710 partings. r²SCAN relaxed 6 of those, and none was over 0.01 J/m² lower. Each half keeps the stack's plane lattice, and was shaken and relaxed by r²SCAN, with no other search for reconstructions. The energies are single points with 18 k-points and 0.15 eV of smearing, extrapolated to none, each with a search for lower electronic states, which tries other magnetic orders in r²SCAN only. PBEsol and RPBE use r²SCAN's structures, scaled evenly to their own mean volume of the two leads."}, "checks_and_errors": {"resistance": "This method missed its lab check. On sharp joins of 27 pairs of elemental metals, the main method differed from the resistances measured in cold, mostly sputtered multilayers by a factor of 1.8 on average, with 16 too high, and several off by over threefold. A magnet counted by a quarter of the sum of its two spins' resistances. Without the 4 pairs that mix most in those samples the mean factor was 1.6. Where two pairs' measurements differ by over 75%, it ordered them rightly 83% of the time. Through a layer of h-BN it was many orders of magnitude under the one measurement, whose transferred sheet may not have been in clean contact. We found no usable measurement for a conducting liner, a residue or a compound's join. As a second code, SIESTA with TBtrans repeated 88 of our smaller junctions in PBEsol, on the same structures and by the same formula. Of those, 53 had a liner or residue, and 81 were drawn at random. It gave no result on 2 more. It hadn't finished 2 more. Our DFT code's whole resistance differed from SIESTA's by a median 1.9%, and by at most 17%.", "adhesion": "Works of adhesion missed our lab check, on 12 similar pairs, nearly all with Cu. Clean cells at 0 K differed from the measurements, most of which were made hot, by 99% of their size on average (10 too high).", "our_tests_of_these_stacks": "In 12 stacks, longer leads with refined k-points moved the resistance by under 4%, but by 9% through graphene. In eight, denser k-points moved the work by under 1%. The structure is far less sure. Nearly tied forms have differed twofold in resistance. In ten such joins a repeat of 1.6 to 2 times the area, with nearly the same amount, changed the resistance by a median 11% and by up to 33%. It changed the work by a median 11% and by up to 43%, except that the weakest join's doubled. Those changes include any misses of the searches. In 12 drawn at random, a search of twice the effort from another seed ended over 0.01 J/m² lower twice and higher twice, by up to 0.09 J/m² (about 4% of a typical work). ", "limits": "A join with foreign atoms is in the lowest form that was found with the conductors' faces free to rearrange, and not as a process would leave it. Leads of one conductor are aligned or twinned, so their clean join has no ordinary grain boundary and little or no resistance, whereas two conductors' has its own. The repeat is too small for wide islands. Semilocal functionals can make an oxide or a halide conduct too well."}, "layers_in_r²SCAN": {"lower Mo": {"crystal": "bcc", "surface_cells": 14, "principal_strains_in_the_plane_percent": [-0.3, -1.3], "strain_along_the_normal_percent": 0.8}, "O": {"atoms": {"O": 44}, "atoms_per_nm2": 45.5, "range_of_their_heights_A": 5.67}, "upper Ru": {"crystal": "hcp", "surface_cells": 15, "principal_strains_in_the_plane_percent": [1.4, 0.3], "strain_along_the_normal_percent": -0.5, "least_angle_between_its_closest_rows_and_those_of_the_crystal_below_deg": 11}, "atoms_added_to_the_lower_and_the_upper_lead's_perfect_face": [28, 0]}, "resistance": {"by_method": {"r²SCAN": {"specific_resistance_fOhm_m2": 11.8, "conductance_per_fOhm_m2": 0.07964, "perfect_crystal's_ballistic_conductance_per_fOhm_m2": {"lower Mo": 1.18, "upper Ru": 1.67}, "percent_of_channels_reflected": {"lower Mo": 93.2, "upper Ru": 95.2}, "percent_that_must_reflect_for_want_of_a_channel_at_the_same_wavevector_of_this_cell": {"lower Mo": 0.0, "upper Ru": 29.0}, "specific_resistance_by_spin_fOhm_m2": {"up": 23.5, "down": 23.9}, "change_in_the_resistance_on_every_other_k_point_percent": 0.2}, "PBEsol": {"specific_resistance_fOhm_m2": 6.45, "conductance_per_fOhm_m2": 0.1397, "perfect_crystal's_ballistic_conductance_per_fOhm_m2": {"lower Mo": 1.22, "upper Ru": 1.66}, "percent_of_channels_reflected": {"lower Mo": 88.6, "upper Ru": 91.6}, "percent_that_must_reflect_for_want_of_a_channel_at_the_same_wavevector_of_this_cell": {"lower Mo": 0.0, "upper Ru": 26.0}, "specific_resistance_by_spin_fOhm_m2": {"up": 12.9, "down": 12.9}, "change_in_the_resistance_on_every_other_k_point_percent": -1.2}, "LDA": {"specific_resistance_fOhm_m2": 6.37, "conductance_per_fOhm_m2": 0.1413, "perfect_crystal's_ballistic_conductance_per_fOhm_m2": {"lower Mo": 1.24, "upper Ru": 1.66}, "percent_of_channels_reflected": {"lower Mo": 88.6, "upper Ru": 91.5}, "percent_that_must_reflect_for_want_of_a_channel_at_the_same_wavevector_of_this_cell": {"lower Mo": 0.0, "upper Ru": 26.0}, "specific_resistance_by_spin_fOhm_m2": {"up": 12.7, "down": 12.7}, "change_in_the_resistance_on_every_other_k_point_percent": -1.2}}, "range_across_methods_as_percent_of_their_mean": 66.5, "what_it_adds_to_a_via_of_10_by_10_nm_in_r²SCAN_ohm": 118, "spin": "r²SCAN's resistance is with spin, and with moments of up to 0.9 μB at or near the join. Without spin the same structure has 7.49 fΩ m² (37% less). PBEsol and LDA lost those moments, which may be an artefact of r²SCAN, so the value without spin is the one to compare across methods.", "r²SCAN_without_spin": {"specific_resistance_fOhm_m2": 7.49, "conductance_per_fOhm_m2": 0.1217, "perfect_crystal's_ballistic_conductance_per_fOhm_m2": {"lower Mo": 1.18, "upper Ru": 1.67}, "percent_of_channels_reflected": {"lower Mo": 89.7, "upper Ru": 92.7}, "percent_that_must_reflect_for_want_of_a_channel_at_the_same_wavevector_of_this_cell": {"lower Mo": 0.0, "upper Ru": 29.0}, "change_in_the_resistance_on_every_other_k_point_percent": -1.2}}, "adhesion": {"the weakest cut": {"work_of_separation_J_m2": {"r²SCAN": 0.95, "PBEsol": 0.9, "RPBE": 0.16}, "O_atoms_on_each_half": {"lower": 12, "upper": 32}, "outer_layers_of_each_relaxed_half_ending_at_its_face": {"lower": "14 Mo / 14 Mo / 12 O", "upper": "8 Mo / 11 O + 3 Mo (over 0.7 Å) / 6 O + 3 Mo (over 1.7 Å)"}, "work_functions_of_the_parted_faces_in_r²SCAN_eV": {"lower half": 6.24, "upper half": 5.44}}}, "other_low_forms": [{"r²SCAN_energy_over_the_given_form_J_m2": 0.007, "atoms_added_to_the_lower_and_the_upper_lead's_perfect_face": [26, 0], "r²SCAN_specific_resistance_fOhm_m2": 26.5}], "with_copper_for_comparison": {"Cu(111) | about 45 O atoms per nm² | Cu(111)": {"specific_resistance_fOhm_m2": {"r²SCAN": 25.1, "PBEsol": 12.0, "LDA": 11.5}, "work_of_separation_J_m2": {"r²SCAN": 0.93, "PBEsol": 0.71, "RPBE": 0.34}, "notes": ["On parting, 4 Cu of the leads moved by over 1 Å (up to 1.6), and the work includes whatever that rebuilding gains.", "r²SCAN's resistance is with spin, and with moments of up to 0.6 μB at or near the join. Without spin the same structure has 12.2 fΩ m² (51% less). PBEsol kept moments too, so the value without spin needn't be the truer one."]}}, "bonds_and_charges_in_r²SCAN": {"O": {"its_atoms": {"O": {"atoms": 44, "mean_bader_charge_e": -1.12, "mean_hirshfeld_moment_muB": 0.0}}, "their_neighbours": {"O-O": {"shortest_A": 2.49}, "O-Mo": {"shortest_A": 1.67, "within_2.53_A": {"for_each_atom": 3.7, "mean_A": 2.09}}, "O-Ru": {"shortest_A": 3.39}}, "the_leads'_atoms_within_its_range_of_heights": {"Mo": {"atoms": 14, "mean_bader_charge_e": 1.98, "mean_hirshfeld_moment_muB": 0.01}}, "the_leads'_atoms_that_it_touches_beyond_that_range": {"Mo": {"atoms": 28, "mean_bader_charge_e": 0.88, "mean_hirshfeld_moment_muB": 0.0}}}, "the leads' deeper relaxed planes": {"lower Mo": {"Mo": {"atoms": 28, "mean_bader_charge_e": 0.03, "mean_hirshfeld_moment_muB": 0.0}}, "upper Ru": {"Ru": {"atoms": 30, "mean_bader_charge_e": 0.0, "mean_hirshfeld_moment_muB": 0.0}}}, "net_bader_charge_e_per_nm2": {"O": -51.2}}, "notes": ["From the bottom up, the repeat's layers of atoms around the O are 14 Mo / 14 Mo / 13 O / 1 O / 15 O + 6 Mo (over 1.7 Å) / 8 Mo / 15 O / 14 Mo / 15 Ru, with 2.2, 1.3, 0.7, 1.7, 1.5, 1.5, 1.4 and 2.1 Å between their mean heights. The plane there that the fewest bonds between the leads' atoms cross has 4% as many as in the lower crystal, counting a bond as fading from 2.77 to 3.1 Å.", "On parting, 2 Mo of the leads moved by over 1 Å (up to 1.5), and the work includes whatever that rebuilding gains.", "In PBEsol and LDA: some or all of the moments that the run started with faded.", "The largest moment between the leads is 0.9 μB in r²SCAN, 0.0 μB in PBEsol and 0.0 μB in LDA.", "r²SCAN found moments of up to 0.9 μB in the stack and 0.7 μB in the upper half, counting the slab's far faces.", "RPBE found moments of up to 0.4 μB in the stack and 0.5 μB in the upper half, counting the slab's far faces."], "structure": {"about": "The relaxed slab. Its first 28 atoms and its next 30 are perfect crystal, which the lower and the upper lead continue.", "cell_A": [[8.1495, 0.0, 0.0], [1.434, 11.8579, 0.0], [0.0, 0.0, 42.0]], "atoms_A": [["Mo", 6.026, 1.694, 8.745], ["Mo", 6.915, 4.235, 8.745], ["Mo", 7.805, 6.776, 8.745], ["Mo", 8.694, 9.317, 8.745], ["Mo", 0.0, 0.0, 8.745], ["Mo", 0.889, 2.541, 8.745], ["Mo", 1.779, 5.082, 8.745], ["Mo", 2.668, 7.623, 8.745], ["Mo", 3.558, 10.164, 8.745], ["Mo", 3.013, 0.847, 8.745], ["Mo", 3.902, 3.388, 8.745], ["Mo", 4.792, 5.929, 8.745], ["Mo", 5.681, 8.47, 8.745], ["Mo", 6.571, 11.011, 8.745], ["Mo", 7.532, 2.117, 6.5], ["Mo", 8.422, 4.658, 6.5], ["Mo", 1.162, 7.199, 6.5], ["Mo", 2.051, 9.74, 6.5], ["Mo", 1.506, 0.423, 6.5], ["Mo", 2.396, 2.964, 6.5], ["Mo", 3.285, 5.505, 6.5], ["Mo", 4.175, 8.046, 6.5], ["Mo", 5.064, 10.587, 6.5], ["Mo", 4.519, 1.27, 6.5], ["Mo", 5.409, 3.811, 6.5], ["Mo", 6.298, 6.352, 6.5], ["Mo", 7.188, 8.893, 6.5], ["Mo", 8.077, 11.434, 6.5], ["Ru", 5.374, 11.144, 32.187], ["Ru", 8.091, 11.144, 32.187], ["Ru", 2.658, 11.144, 32.187], ["Ru", 4.001, 8.773, 32.187], ["Ru", 6.717, 8.773, 32.187], ["Ru", 1.284, 8.773, 32.187], ["Ru", 2.628, 6.401, 32.187], ["Ru", 5.344, 6.401, 32.187], ["Ru", 8.061, 6.401, 32.187], ["Ru", 1.254, 4.03, 32.187], ["Ru", 3.971, 4.03, 32.187], ["Ru", 6.687, 4.03, 32.187], ["Ru", 8.03, 1.658, 32.187], ["Ru", 2.597, 1.658, 32.187], ["Ru", 5.314, 1.658, 32.187], ["Ru", 5.301, 0.08, 34.308], ["Ru", 8.018, 0.08, 34.308], ["Ru", 2.585, 0.08, 34.308], ["Ru", 5.362, 9.566, 34.308], ["Ru", 8.078, 9.566, 34.308], ["Ru", 2.645, 9.566, 34.308], ["Ru", 3.988, 7.195, 34.308], ["Ru", 6.705, 7.195, 34.308], ["Ru", 1.272, 7.195, 34.308], ["Ru", 2.615, 4.823, 34.308], ["Ru", 5.332, 4.823, 34.308], ["Ru", 8.048, 4.823, 34.308], ["Ru", 1.242, 2.452, 34.308], ["Ru", 3.958, 2.452, 34.308], ["Ru", 6.675, 2.452, 34.308], ["Mo", 1.559, 0.296, 15.541], ["Mo", 2.438, 2.852, 15.524], ["Mo", 3.337, 5.331, 15.481], ["Mo", 4.178, 7.936, 15.46], ["Mo", 5.044, 10.444, 15.393], ["Mo", 4.517, 1.157, 15.366], ["Mo", 5.468, 3.583, 15.608], ["Mo", 6.324, 6.252, 15.545], ["Mo", 7.247, 8.772, 15.43], ["Mo", 8.141, 11.366, 15.466], ["Mo", 7.63, 2.039, 15.358], ["Mo", 8.456, 4.558, 15.538], ["Mo", 1.157, 7.076, 15.51], ["Mo", 2.09, 9.642, 15.608], ["Mo", 3.032, 0.824, 13.26], ["Mo", 3.907, 3.375, 13.241], ["Mo", 4.801, 5.886, 13.262], ["Mo", 5.683, 8.435, 13.206], ["Mo", 6.594, 10.979, 13.199], ["Mo", 6.034, 1.68, 13.203], ["Mo", 6.909, 4.229, 13.256], ["Mo", 7.801, 6.744, 13.242], ["Mo", 8.701, 9.296, 13.26], ["Mo", 1.465, 11.824, 13.227], ["Mo", 0.896, 2.52, 13.248], ["Mo", 1.774, 5.054, 13.246], ["Mo", 2.65, 7.595, 13.281], ["Mo", 3.546, 10.141, 13.237], ["Mo", 4.518, 1.277, 10.982], ["Mo", 5.411, 3.825, 10.984], ["Mo", 6.297, 6.347, 10.986], ["Mo", 7.187, 8.889, 10.983], ["Mo", 8.079, 11.429, 10.982], ["Mo", 7.533, 2.124, 10.989], ["Mo", 8.424, 4.653, 10.992], ["Mo", 1.156, 7.203, 10.992], ["Mo", 2.053, 9.73, 10.978], ["Mo", 1.498, 0.428, 10.985], ["Mo", 2.404, 2.961, 10.983], ["Mo", 3.282, 5.514, 10.998], ["Mo", 4.174, 8.042, 10.986], ["Mo", 5.061, 10.596, 10.982], ["Ru", 5.305, 0.075, 25.78], ["Ru", 8.009, 0.094, 25.793], ["Ru", 2.595, 0.091, 25.788], ["Ru", 5.386, 9.573, 25.779], ["Ru", 8.106, 9.537, 25.803], ["Ru", 2.608, 9.554, 25.835], ["Ru", 3.987, 7.185, 25.81], ["Ru", 6.702, 7.213, 25.791], ["Ru", 1.283, 7.246, 25.814], ["Ru", 2.622, 4.826, 25.771], ["Ru", 5.328, 4.823, 25.739], ["Ru", 8.029, 4.813, 25.793], ["Ru", 1.227, 2.435, 25.774], ["Ru", 3.948, 2.453, 25.77], ["Ru", 6.678, 2.454, 25.748], ["Ru", 5.376, 11.144, 27.969], ["Ru", 8.089, 11.134, 27.965], ["Ru", 2.664, 11.143, 27.966], ["Ru", 4.001, 8.781, 27.966], ["Ru", 6.725, 8.781, 27.964], ["Ru", 1.283, 8.771, 27.999], ["Ru", 2.619, 6.396, 27.964], ["Ru", 5.347, 6.391, 27.962], ["Ru", 8.069, 6.399, 27.963], ["Ru", 1.257, 4.029, 27.967], ["Ru", 3.973, 4.029, 27.967], ["Ru", 6.682, 4.025, 27.967], ["Ru", 8.023, 1.665, 27.97], ["Ru", 2.597, 1.66, 27.971], ["Ru", 5.314, 1.657, 27.969], ["Ru", 5.301, 0.08, 30.075], ["Ru", 8.017, 0.081, 30.069], ["Ru", 2.585, 0.079, 30.076], ["Ru", 5.363, 9.564, 30.074], ["Ru", 8.077, 9.569, 30.084], ["Ru", 2.647, 9.568, 30.084], ["Ru", 3.991, 7.193, 30.066], ["Ru", 6.702, 7.194, 30.068], ["Ru", 1.272, 7.19, 30.085], ["Ru", 2.615, 4.823, 30.074], ["Ru", 5.331, 4.824, 30.074], ["Ru", 8.045, 4.823, 30.073], ["Ru", 1.24, 2.45, 30.075], ["Ru", 3.957, 2.452, 30.076], ["Ru", 6.673, 2.449, 30.076], ["O", 1.274, 7.194, 22.259], ["Mo", 8.093, 6.469, 23.73], ["O", 2.711, 7.896, 19.621], ["O", 5.155, 3.42, 19.873], ["Mo", 8.011, 1.656, 23.539], ["Mo", 5.38, 11.115, 23.597], ["O", 8.086, 3.406, 19.637], ["Mo", 6.515, 4.048, 18.723], ["Mo", 5.355, 6.409, 23.57], ["O", 4.592, 6.459, 16.713], ["O", 2.508, 3.255, 19.581], ["O", 3.987, 0.582, 19.36], ["Mo", 2.574, 1.642, 23.663], ["O", 8.093, 8.023, 19.632], ["O", 6.793, 7.16, 22.268], ["O", 6.857, 5.648, 19.614], ["O", 2.536, 8.005, 16.814], ["O", 1.707, 5.622, 16.83], ["O", 4.122, 10.254, 19.572], ["O", 7.432, 7.398, 16.956], ["O", 1.424, 10.244, 19.407], ["O", 8.094, 9.559, 22.185], ["Mo", 3.972, 8.777, 23.749], ["Mo", 6.663, 4.019, 23.579], ["Mo", 1.319, 8.773, 20.868], ["O", 6.725, 0.848, 19.626], ["O", 2.565, 4.854, 22.289], ["O", 8.048, 0.05, 22.199], ["O", 5.299, 9.513, 22.277], ["O", 5.332, 0.039, 22.18], ["Mo", 5.371, 10.693, 18.187], ["Mo", 2.629, 11.123, 23.726], ["Mo", 6.619, 8.582, 18.513], ["Mo", 2.807, 6.437, 18.39], ["O", 3.009, 1.428, 16.859], ["Mo", 2.605, 6.463, 23.634], ["O", 5.856, 2.41, 17.523], ["Mo", 1.283, 4.24, 20.789], ["O", 5.316, 4.842, 22.347], ["O", 6.471, 11.558, 16.68], ["Mo", 6.761, 8.773, 23.577], ["O", 8.476, 9.819, 16.706], ["O", 3.782, 3.844, 16.855], ["O", 2.59, 0.058, 22.224], ["O", 4.069, 5.518, 18.974], ["O", 3.917, 2.408, 22.194], ["Mo", 5.184, 1.625, 20.703], ["Mo", 3.909, 2.414, 18.539], ["O", 6.569, 2.401, 22.231], ["O", 3.971, 7.279, 22.297], ["O", 6.901, 10.27, 19.415], ["O", 1.268, 2.478, 22.133], ["O", 2.621, 9.607, 22.292], ["O", 8.049, 4.836, 22.233], ["O", 6.767, 4.738, 16.876], ["O", 1.171, 0.908, 19.416], ["Mo", 8.262, 10.999, 20.709], ["O", 3.556, 10.732, 16.839], ["O", 5.332, 7.97, 19.591], ["Mo", 5.314, 1.619, 23.665], ["O", 5.422, 9.012, 16.871], ["Mo", 2.672, 11.145, 20.678], ["O", 0.699, 2.999, 16.8], ["Mo", 7.762, 1.885, 18.383], ["O", 7.968, 0.593, 16.799], ["O", 1.432, 5.765, 19.549], ["Mo", 3.942, 8.785, 20.841], ["Mo", 3.956, 4.046, 23.58], ["Mo", 8.124, 6.385, 20.804], ["Mo", 1.255, 4.039, 23.702], ["Mo", 2.612, 1.527, 20.656], ["Mo", 8.135, 11.07, 23.685]]}, "run_times": ["r²SCAN relaxation of a bulk crystal, in our DFT code, 2 runs (1 to 2 atoms): 4 to 13 s each on 8 vCPUs (AMD EPYC).", "r²SCAN relaxation of the bulk crystals on their common plane lattice, in our DFT code (2 atoms): 76 s on 8 vCPUs (AMD EPYC).", "search for the stack's forms with the learned potentials PET-MAD-XS and PET-MAD, 13 runs (206 to 215 atoms): 3,015 to 16,360 s each on 16 vCPUs (AMD EPYC, Intel Xeon).", "r²SCAN relaxation of the stack, in our DFT code, 10 runs (213 to 217 atoms): 2,849 to 10,992 s each on 32 vCPUs (AMD EPYC, AMD EPYC 9755, Intel Xeon).", "r²SCAN single point of a strained bulk crystal, in our DFT code, 2 runs (1 to 2 atoms): 60 to 63 s each on 8 vCPUs (AMD EPYC).", "r²SCAN relaxation of the stack, in our DFT code, in which at least one calculation stopped for want of memory, 2 runs (215 to 216 atoms): 3,371 to 5,341 s each on 32 vCPUs (AMD EPYC 9755).", "r²SCAN relaxation of the stack, in our DFT code, 4 runs (215 to 217 atoms): 126 to 366 s each on one H100.", "r²SCAN single point, in our DFT code, 7 runs (82 to 217 atoms): 68 to 859 s each on one H100.", "search for the weakest cut with the learned potentials PET-MAD-XS and PET-MAD, 4 runs (217 atoms): 939 to 2,052 s each on 16 vCPUs (AMD EPYC, Intel Xeon).", "r²SCAN relaxation of one of the parted halves, in our DFT code, 12 runs (75 to 83 atoms): 141 to 1,039 s each on 16 vCPUs (AMD EPYC, Intel Xeon).", "r²SCAN relaxation of one of the parted halves, in our DFT code, 9 runs (134 to 142 atoms): 32 to 63 s each on one H100.", "r²SCAN relaxation of one of the parted halves, in our DFT code, 4 runs (134 to 136 atoms): 351 to 1,285 s each on 32 vCPUs (AMD EPYC, Intel Xeon).", "r²SCAN single point, in our DFT code, in which at least one calculation stopped for want of memory: 1,656 s on 16 vCPUs (Intel Xeon).", "PBEsol relaxation of a bulk crystal, in our DFT code (1 atoms): 7 s on 8 vCPUs (AMD EPYC).", "PBEsol relaxation of a bulk crystal, in our DFT code (2 atoms): 8 s on 16 vCPUs (AMD EPYC).", "PBEsol single point, in our DFT code, in which at least one calculation stopped for want of memory: 293 s on 16 vCPUs (Intel Xeon).", "PBEsol single point, in our DFT code (82 atoms): 470 s on 32 vCPUs (AMD EPYC).", "RPBE relaxation of a bulk crystal, in our DFT code (1 atoms): 6 s on 8 vCPUs (AMD EPYC).", "RPBE relaxation of a bulk crystal, in our DFT code (2 atoms): 6 s on 16 vCPUs (AMD EPYC).", "RPBE single point, in our DFT code, in which at least one calculation stopped for want of memory: 160 s on 16 vCPUs (AMD EPYC).", "RPBE single point, in our DFT code, 2 runs (82 to 135 atoms): 755 to 3,122 s each on 32 vCPUs (Intel Xeon).", "PBEsol single point, in our DFT code, in which at least one calculation stopped for want of memory: 923 s on 32 vCPUs (AMD EPYC).", "PBEsol single point, in our DFT code, 2 runs (135 to 217 atoms): 92 to 96 s each on one H100.", "RPBE single point, in our DFT code (217 atoms): 169 s on one H100.", "r²SCAN transmission in our DFT code, 3 runs (375 to 377 atoms): 293 to 773 s each on one H100.", "PBEsol transmission in our DFT code (377 atoms): 677 s on one H100.", "transmission in our DFT code, with no result as it ran out of memory: 132 s on one H100.", "LDA transmission in our DFT code, in which at least one calculation stopped for want of memory: 105 s on 32 vCPUs (AMD EPYC).", "LDA transmission in our DFT code (377 atoms): 725 s on one H100."]}